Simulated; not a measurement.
{"material": "amorphous SiO₂/largely crystalline HfO₂ with an oxide layer of 50% Sm and 50% Ti", "family": "dipole layers between amorphous silica and largely crystalline hafnia", "design": {"dopant": "Ti", "codopant": "Sm", "share": 50}, "added_cations_1e14_per_cm2": {"Sm": 3.63, "Ti": 3.63}, "method": "Learned potentials made this structure. NEP89 quenched the two films, and PET-MAD relaxed them, and then, with every mass set to 25 u, melted the middle of the stack at 5000 K, held it at 3200 K for 4.5 ps, cooled it to 1400 K in 9 ps and then to 100 K, and relaxed it. r²SCAN in our DFT code at 500 eV (PAW, Γ point, dipole correction) then relaxed it for up to 12 steps, towards 0.12 eV/Å. Atoms tagged 0 stayed where the potentials put them, and those tagged 2 moved as one body. The undoped stacks' and crystalline oxides' values were calculated beforehand in our DFT code, with the same PAW files. A threshold shift is the vacuum step of a blank, which is the same stack with a layer of HfO₂, less this stack's. The learned potential is poor for open 4f shells, so it melted Y in place of Sm, and only the DFT relaxation tells the two apart. There Sm is trivalent, with its 4f electrons held in the core, so their levels are left out of the gap.", "check_against_measurements": "This method missed its check: for six elements, differences between mean shifts were 0.32 V off, where 0.25 was allowed and predicting no change gives 0.44. That supports a large change's direction, and not its size. The other quantities are unchecked. No measured shift was compared for Sm. Measured with Ti alone, in other stacks: about +0.25 V for 1 nm of its oxide (Maeng et al., Applied Physics Letters 96, 082905, 2010).", "limits": "There is no silicon channel, gate metal or fixed charge, and the layer was put at the interface by hand. The potentials have no explicit long-range electrostatics. PET-MAD's energies favour large dipoles more than r²SCAN's do, so it probably exaggerates differences between layers. The slab's free faces can set its gap. The melt's height is fixed by an assumed volume for each oxide, which the added thickness mostly repeats.", "note": "This is one small glass. Its step scatters from glass to glass by 0.6 to 1.2 V, depending on the layer, so only the mean of many is a prediction. A state's shares are as our DFT code divides it among the atoms, and another division would give other shares.", "caution": "Some of these results are doubtful; see the notes after them.", "zero_of_the_shifts": "The blank only adds HfO₂ to HfO₂, which should shift nothing, yet its vacuum step lies 0.26 ± 0.05 V from that of the stack with no layer, for an unknown cause. So the zero of these shifts is unsure by about that much, and those from the blank were mostly more negative than the measured ones. This layer's mean shift is negative from the blank and positive from the stack with no layer, so the calculation doesn't show which way it moves a threshold.", "threshold_shift_of_all_cells_V": {"mean": -0.202, "standard_error": 0.065, "cells": 126, "mean_from_the_stack_with_no_layer": 0.062}, "r2SCAN": {"vacuum_step_hafnia_less_silica_eV": -0.784, "slab_gap_eV": 3.27, "highest_filled_state_shares": {"O": 0.93, "Si": 0.0, "Hf": 0.05, "Ti": 0.02, "Sm": 0.0}, "lowest_empty_state_shares": {"O": 0.22, "Si": 0.0, "Hf": 0.05, "Ti": 0.72, "Sm": 0.01}, "threshold_shift_V": -0.633, "largest_force_left_eV_per_angstrom": 0.107, "dopants": {"Sm": {"effective_coordination_number": 6.02, "oxygen_bond_angstrom": 2.374, "share_of_its_oxygens_on_Si": 0.52, "share_of_its_oxygens_on_Hf": 0.52}, "Ti": {"effective_coordination_number": 4.3, "oxygen_bond_angstrom": 1.876, "share_of_its_oxygens_on_Si": 0.18, "share_of_its_oxygens_on_Hf": 0.71}}, "Si_O_Si_bridges": 42, "oxygens_on_one_Si": 12, "O_O_bonds": 0}, "structure_from_the_learned_potentials": {"cell_angstrom": [10.5, 10.5, 29.0], "elements": "O O O O O O Si O O O O O Si Si O O Si O O Si O O Si Si O O O Si O Si Si O O O O O Si O O O Si O O Si Si Si O Si Si Si Si Si O O Si Si O O O O O Si O O Si O O O O O O O Hf O Hf Hf O Hf Hf Hf O Hf O O O O O O O Hf Hf O Hf Hf O O O O Hf O O O Hf O O O O Hf O O O O O Hf O O O Hf Hf Hf O Hf O O O Hf Hf O O O O O O O O O O Hf Hf O O O Hf O O Ti O O O O Sm O O O Sm Ti Sm O O O O Ti O Ti O Sm", "tags": "1101110100001111010000111111010101100110101000101111100111111001100000012111212122221221212121112122112121121112211121111222212211221222212111221111111111111111111111", "positions_angstrom": [[8.652, 1.158, 11.341], [0.773, 1.376, 11.615], [5.738, 10.232, 6.231], [2.508, 5.626, 12.585], [4.959, 1.324, 15.213], [4.806, 1.912, 10.035], [6.43, 6.566, 7.46], [0.217, 6.912, 11.952], [1.25, 0.537, 7.344], [0.655, 1.933, 5.224], [3.642, 8.702, 6.67], [6.142, 5.999, 8.981], [8.945, 4.262, 12.709], [5.26, 7.071, 9.895], [10.057, 1.327, 9.016], [4.574, 2.045, 12.862], [0.728, 7.141, 7.86], [2.267, 1.89, 9.34], [9.621, 7.134, 5.314], [8.644, 1.46, 8.199], [10.139, 5.967, 7.618], [3.02, 0.403, 5.551], [4.045, 5.337, 12.184], [10.042, 0.372, 11.759], [9.159, 8.119, 14.561], [6.609, 2.806, 11.624], [7.149, 8.161, 12.678], [3.747, 1.41, 14.137], [0.461, 9.756, 5.119], [6.046, 9.065, 11.876], [0.999, 1.764, 8.381], [4.699, 6.426, 11.235], [2.16, 6.698, 7.208], [0.902, 7.537, 9.475], [8.806, 3.883, 11.128], [4.944, 6.432, 6.745], [1.363, 0.512, 5.728], [7.748, 2.418, 9.171], [10.15, 9.405, 11.036], [7.773, 0.113, 7.973], [3.602, 0.983, 9.52], [8.379, 9.39, 5.802], [6.813, 3.498, 15.056], [7.14, 9.61, 6.859], [4.124, 10.233, 6.609], [3.674, 7.267, 7.38], [2.582, 2.377, 14.734], [10.28, 2.947, 6.209], [0.693, 8.142, 10.986], [7.566, 8.362, 14.217], [3.22, 9.653, 12.115], [7.99, 2.53, 10.758], [1.77, 8.895, 18.634], [0.056, 8.493, 7.265], [9.87, 8.713, 5.812], [5.0, 2.664, 11.427], [2.008, 8.637, 11.813], [2.967, 0.133, 13.429], [4.089, 3.979, 11.316], [0.862, 6.229, 14.553], [7.976, 5.367, 13.334], [9.252, 5.818, 6.262], [8.962, 2.128, 6.747], [6.03, 8.43, 10.354], [0.967, 5.914, 12.984], [9.746, 4.379, 5.618], [3.961, 7.389, 8.975], [6.796, 8.162, 7.523], [7.65, 5.815, 6.667], [4.055, 0.388, 8.102], [0.745, 3.134, 7.524], [3.395, 10.414, 10.698], [5.185, 6.511, 22.351], [6.663, 1.17, 18.094], [10.112, 6.935, 15.878], [8.217, 10.353, 18.481], [5.184, 2.627, 23.824], [9.685, 10.184, 15.408], [3.434, 3.923, 23.454], [3.536, 2.661, 19.752], [1.685, 2.628, 23.827], [6.936, 9.174, 23.452], [10.435, 0.145, 22.066], [6.934, 2.674, 21.87], [8.535, 1.368, 20.1], [5.187, 7.88, 23.822], [5.184, 10.32, 23.876], [2.47, 4.301, 19.792], [3.433, 2.673, 21.87], [8.847, 5.212, 18.369], [3.435, 9.174, 23.452], [5.212, 3.605, 18.812], [6.932, 3.924, 23.454], [1.308, 2.711, 16.835], [8.635, 1.406, 15.793], [2.77, 4.118, 17.045], [3.435, 0.146, 22.063], [1.817, 1.466, 20.251], [8.683, 6.51, 22.352], [10.438, 7.924, 21.866], [1.582, 6.864, 20.168], [3.871, 9.432, 16.862], [10.435, 9.171, 23.453], [4.218, 9.64, 19.726], [3.436, 5.396, 22.065], [3.462, 1.611, 17.924], [5.208, 1.509, 20.241], [1.684, 6.51, 22.35], [9.987, 0.242, 13.434], [8.227, 4.177, 19.917], [5.373, 5.351, 16.082], [8.685, 7.879, 23.823], [8.684, 10.32, 23.881], [7.028, 7.609, 19.738], [7.158, 6.439, 18.117], [0.024, 3.228, 15.491], [10.436, 2.671, 21.872], [6.942, 2.75, 19.569], [10.406, 8.173, 19.652], [3.38, 7.907, 19.759], [0.004, 2.072, 18.23], [5.186, 1.26, 22.352], [3.436, 7.923, 21.868], [1.684, 5.069, 23.878], [5.184, 5.07, 23.879], [1.919, 5.46, 18.387], [1.685, 1.26, 22.354], [8.686, 2.629, 23.827], [7.496, 9.899, 14.711], [5.164, 6.936, 20.216], [8.681, 5.07, 23.88], [6.933, 5.396, 22.065], [0.291, 4.443, 17.849], [6.938, 7.924, 21.867], [1.684, 7.878, 23.821], [6.937, 0.148, 22.064], [1.686, 10.319, 23.88], [4.892, 0.12, 18.241], [10.434, 3.924, 23.456], [8.86, 5.37, 16.111], [6.427, 9.047, 18.283], [8.877, 6.659, 20.128], [8.687, 1.261, 22.355], [10.432, 5.396, 22.066], [4.534, 8.795, 12.482], [6.449, 5.34, 14.555], [9.033, 9.279, 17.053], [0.11, 4.508, 12.805], [8.421, 9.051, 19.942], [6.342, 0.097, 12.134], [6.944, 1.353, 13.816], [5.018, 5.191, 13.465], [6.656, 7.298, 15.06], [7.92, 3.448, 17.563], [4.885, 3.319, 16.66], [0.009, 1.422, 19.821], [0.679, 2.342, 13.523], [8.833, 2.876, 13.561], [10.318, 10.219, 19.227], [1.01, 0.606, 16.277], [10.408, 6.907, 17.979], [8.586, 3.282, 15.868], [3.487, 6.786, 18.045], [1.993, 9.597, 16.963], [0.941, 8.604, 15.917], [5.411, 7.31, 16.953]]}, "structure_after_r2SCAN": {"cell_angstrom": [10.5, 10.5, 29.0], "elements": "O O O O O O Si O O O O O Si Si O O Si O O Si O O Si Si O O O Si O Si Si O O O O O Si O O O Si O O Si Si Si O Si Si Si Si Si O O Si Si O O O O O Si O O Si O O O O O O O Hf O Hf Hf O Hf Hf Hf O Hf O O O O O O O Hf Hf O Hf Hf O O O O Hf O O O Hf O O O O Hf O O O O O Hf O O O Hf Hf Hf O Hf O O O Hf Hf O O O O O O O O O O Hf Hf O O O Hf O O Ti O O O O Sm O O O Sm Ti Sm O O O O Ti O Ti O Sm", "tags": "1101110100001111010000111111010101100110101000101111100111111001100000012111212122221221212121112122112121121112211121111222212211221222212111221111111111111111111111", "positions_angstrom": [[8.61, 0.931, 11.324], [0.74, 0.983, 11.568], [5.738, 10.232, 6.231], [2.631, 5.454, 12.735], [5.061, 0.892, 15.193], [4.812, 1.735, 10.121], [6.43, 6.566, 7.46], [0.318, 6.626, 11.958], [1.25, 0.537, 7.344], [0.655, 1.933, 5.224], [3.642, 8.702, 6.67], [6.142, 5.999, 8.981], [9.107, 3.992, 12.754], [5.223, 6.994, 9.901], [10.057, 1.328, 9.008], [4.597, 1.899, 12.932], [0.728, 7.141, 7.86], [2.265, 1.856, 9.355], [9.621, 7.134, 5.314], [8.644, 1.46, 8.199], [10.139, 5.967, 7.618], [3.02, 0.403, 5.551], [4.131, 5.178, 12.206], [9.954, 0.073, 11.763], [9.194, 7.77, 14.484], [6.651, 2.645, 11.664], [7.039, 7.903, 12.695], [3.842, 1.146, 14.182], [0.461, 9.756, 5.119], [5.989, 8.876, 11.902], [0.999, 1.764, 8.381], [4.631, 6.297, 11.198], [2.16, 6.698, 7.208], [0.893, 7.44, 9.481], [8.916, 3.64, 11.174], [4.944, 6.432, 6.745], [1.363, 0.512, 5.728], [7.738, 2.364, 9.201], [9.99, 9.082, 11.086], [7.773, 0.113, 7.973], [3.575, 0.902, 9.539], [8.379, 9.39, 5.802], [6.915, 3.152, 15.022], [7.14, 9.61, 6.859], [4.124, 10.233, 6.609], [3.674, 7.267, 7.38], [2.746, 2.09, 14.926], [10.28, 2.947, 6.209], [0.645, 7.924, 11.022], [7.59, 8.022, 14.202], [3.147, 9.522, 12.066], [8.014, 2.356, 10.788], [1.756, 8.434, 18.733], [0.056, 8.493, 7.265], [9.87, 8.713, 5.812], [5.041, 2.498, 11.499], [1.919, 8.522, 11.834], [2.904, 0.037, 13.367], [4.138, 3.817, 11.344], [0.86, 5.957, 14.603], [8.146, 5.099, 13.383], [9.252, 5.818, 6.262], [8.962, 2.128, 6.747], [6.01, 8.322, 10.367], [1.056, 5.66, 13.038], [9.746, 4.379, 5.618], [3.961, 7.389, 8.975], [6.796, 8.162, 7.523], [7.65, 5.815, 6.667], [4.055, 0.388, 8.102], [0.745, 3.134, 7.524], [3.316, 10.257, 10.636], [5.153, 5.956, 22.365], [6.65, 0.747, 18.103], [10.051, 6.607, 15.907], [8.183, 9.872, 18.467], [5.153, 2.072, 23.838], [9.712, 9.803, 15.407], [3.403, 3.368, 23.468], [3.489, 2.205, 19.789], [1.653, 2.072, 23.84], [6.904, 8.619, 23.466], [10.403, -0.411, 22.08], [6.903, 2.118, 21.884], [8.508, 0.848, 20.111], [5.156, 7.324, 23.836], [5.153, 9.764, 23.89], [2.31, 3.755, 19.864], [3.401, 2.117, 21.883], [8.804, 4.785, 18.401], [3.403, 8.618, 23.466], [5.19, 3.152, 18.963], [6.901, 3.368, 23.468], [1.352, 2.301, 16.881], [8.714, 1.048, 15.827], [2.806, 3.687, 17.178], [3.403, -0.41, 22.076], [1.785, 0.911, 20.276], [8.651, 5.954, 22.366], [10.407, 7.369, 21.879], [1.547, 6.349, 20.189], [3.804, 9.041, 16.933], [10.404, 8.616, 23.467], [4.242, 9.087, 19.772], [3.404, 4.841, 22.079], [3.412, 1.144, 17.988], [5.156, 0.95, 20.232], [1.653, 5.954, 22.364], [9.888, -0.049, 13.434], [8.243, 3.672, 19.929], [5.399, 4.956, 16.019], [8.654, 7.323, 23.837], [8.653, 9.765, 23.895], [6.993, 7.139, 19.758], [7.128, 5.999, 18.131], [0.103, 2.866, 15.53], [10.404, 2.116, 21.886], [6.94, 2.269, 19.626], [10.383, 7.712, 19.685], [3.358, 7.393, 19.801], [0.016, 1.691, 18.274], [5.154, 0.705, 22.365], [3.404, 7.367, 21.881], [1.653, 4.514, 23.891], [5.153, 4.514, 23.892], [1.876, 4.984, 18.464], [1.653, 0.704, 22.368], [8.654, 2.074, 23.841], [7.52, 9.536, 14.741], [5.14, 6.404, 20.226], [8.65, 4.514, 23.894], [6.902, 4.84, 22.078], [0.246, 4.058, 17.862], [6.907, 7.369, 21.88], [1.653, 7.323, 23.835], [6.906, -0.408, 22.078], [1.654, 9.764, 23.893], [4.877, -0.301, 18.367], [10.402, 3.368, 23.47], [8.865, 4.984, 16.125], [6.413, 8.629, 18.328], [8.828, 6.162, 20.155], [8.655, 0.706, 22.369], [10.401, 4.84, 22.08], [4.451, 8.659, 12.47], [6.576, 4.994, 14.572], [8.947, 8.844, 16.969], [0.274, 4.221, 12.814], [8.427, 8.56, 19.932], [6.314, -0.105, 12.12], [7.099, 1.058, 13.814], [5.216, 5.011, 13.382], [6.752, 6.927, 15.074], [7.86, 3.055, 17.546], [4.986, 2.883, 16.698], [-0.006, 0.942, 19.815], [0.853, 1.974, 13.533], [8.99, 2.601, 13.584], [10.281, 9.763, 19.104], [1.015, 0.243, 16.279], [10.299, 6.543, 18.0], [8.663, 2.919, 15.896], [3.425, 6.319, 18.071], [1.951, 9.234, 17.082], [0.904, 8.266, 15.992], [5.32, 6.963, 16.922]]}, "notes_on_the_results": {"known_limit": "Where our DFT code holds a lanthanide's 4f shell in the core, it uses pslibrary's PAW files with an added f projector. That projector was set by agreement with VASP, so a repeat in VASP isn't wholly independent. "}, "run_times": ["melt and quench of 2 cells with the learned potential PET-MAD, 64 runs (166 atoms): 2,433 to 7,972 s each on 4 vCPUs (AMD EPYC, Intel Xeon).", "r²SCAN relaxation in our DFT code, 128 runs (166 atoms): 126 to 1,040 s each on 16 vCPUs (AMD EPYC, Intel Xeon).", "HSE06 single point in our DFT code, 4 runs (166 atoms): 474 to 921 s each on 16 vCPUs (AMD EPYC)."]}